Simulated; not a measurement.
{"formula": "Sc2FeRu2Rh3B2", "space_group": "Pbam", "property": "a calculation that gave no result", "of": {"calculation": "magnetocrystalline anisotropy", "settings": {"functional": "r2SCAN", "self-consistent": false}}, "method": {"name": "magnetocrystalline anisotropy, for the crystal as relaxed in r²SCAN", "program": "dft"}, "notes": ["The remaining notes are on the crystal's structure and ground state.", "r²SCAN puts the magnetic metals Cr, Fe and Co too low in energy beside many of their compounds, so one that has been made can seem unstable, most of all where that element is among its competing phases.", "r²SCAN can give a metal moments that are too large, or that the real one lacks, and can choose the wrong order."], "structure": {"cell": {"a": 9.233, "b": 9.325, "c": 3.024}, "sites": [["Sc", "4g", 0.1756, 0.3236, 0], ["Fe", "2a", 0, 0, 0], ["Ru", "4h", 0.0699, 0.7853, 0.5], ["Rh", "2d", 0, 0.5, 0.5], ["Rh", "4h", 0.2165, 0.0706, 0.5], ["B", "4g", 0.121, 0.631, 0]], "relaxed_in": "r²SCAN", "starting_structure": "a calculated one from the Materials Project"}, "ground_state": {"method": "r²SCAN", "program": "dft", "energy_above_hull_meV_per_atom": 21, "magnetic_order": "antiferromagnetic"}, "notes_on_the_results": {"notes": ["The anisotropy is not settled, since spin–orbit coupling cants the spins or mixes the levels too strongly for second variation to hold. Second variation gives K = 2.21 MJ/m³, which isn't given as a value. Spin–orbit coupling is added to the collinear state by second variation. In r²SCAN the spin moments within atomic spheres are Fe ±3.32, Ru ±0.16, Rh2 ±0.23 μB. The finest k-mesh has 1,296 points, with 146 empty bands and a smearing of 0.1 eV."]}, "run_times": {"this_calculation": ["r²SCAN single point with force-theorem magnetic anisotropy, 2 runs (20 atoms, 162 k-points, spin-polarised): 2.6 min and 10 min (1,296-point k-mesh for the non-self-consistent bands) on 16 vCPUs (Intel Xeon).", "pymatgen, Ewald sums of magnetic dipoles: 1 s on 4 vCPUs (AMD EPYC).", "Together these used 3.4 vCPU-hours."]}}